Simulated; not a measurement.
{"formula": "CrPS4", "space_group": "C2/m", "property": "surface energy and band edges", "of": {"face": "(0 0 1)", "termination": "2 S, with S at 0.67 Å beneath it as cut"}, "method": {"name": "r²SCAN+rVV10 on a slab, with HSE06 for the band edges that are marked so", "program": "dft", "known_error": "Magnets with a gap are untested, and on ten faces of other crystals ionisation energies were on average 0.8 eV too low in r²SCAN and 0.4 eV off in HSE06, and up to 1.7 and 1.1 too low."}, "notes": ["The slab was started in the crystal's magnetic order, and no other was tried at the face.", "Layers, chains or molecules can stay where the learned potential left them, with forces under the limit, so the outer atoms' moves are unsure.", "The moments are sizes, for each element's outermost atoms, however deep those lie. Each is within a sphere whose radius is about 0.4 of its atom's shortest bond, so a change in that bond at the face changes the value by that alone.", "The cut breaks no bond between nearest neighbours.", "The slab's atoms weren't shaken in DFT, so any distortion that orders the orbitals at the face may have been missed. In our tests with a U on six faces whose ions have a choice of orbitals, shaking lowered two surface energies, by 12 and 23%.", "The slab is bare and stoichiometric. A learned potential (PET-OMat) chose its cut and starting positions, from which r²SCAN+rVV10 relaxed it, with its middle held. A reconstruction may have been missed.", "The remaining notes are on the crystal's structure and ground state.", "Without a U, the gap in r²SCAN+rVV10 of a compound with moments on an open d shell can be several times too narrow.", "r²SCAN+rVV10 can choose the wrong magnetic order, or give one to a crystal that really has none."], "structure": {"cell": {"a": 10.879, "b": 7.267, "c": 6.15, "beta": 92.06}, "sites": [["Cr", "4g", 0, 0.2453, 0], ["P", "4i", 0.2024, 0, 0.8359], ["S", "4i", 0.1294, 0, 0.1457], ["S", "4i", 0.3935, 0, 0.8097], ["S", "8j", 0.1343, 0.2335, 0.7013]], "relaxed_in": "r²SCAN+rVV10", "starting_structure": "a measured one from the Crystallography Open Database", "slab": {"atoms": 48, "thickness_A": 24.6, "surface_cell": {"a": 6.54, "b": 6.54, "gamma": 112.5}}}, "values": {"surface_energy_J_per_m2": 0.15, "cleavage_energy_meV_per_A2": 18.4, "ionisation_energy_eV": 6.17, "electron_affinity_eV": 4.83, "ionisation_energy_hse06_eV": 6.67, "electron_affinity_hse06_eV": 4.46, "gap_at_face_eV": 1.34, "tensile_surface_stress_averaged_over_directions_N_per_m": 0.1, "outer_atoms_move_out_from_slab_middle_A": {"S": 0.02}, "moment_within_spheres_of_topmost_atoms_μB": {"Cr": 2.72}, "their_moment_within_spheres_in_the_crystal_μB": {"Cr": 2.72}}, "ground_state": {"method": "r²SCAN+rVV10", "program": "dft", "energy_above_hull_meV_per_atom": 0, "magnetic_order": "antiferromagnetic"}, "notes_on_the_results": {"notes": ["The remaining notes are on the crystal's structure and ground state.", "The crystal's relaxation began in space group C2 with 12 atoms in the primitive cell, and ended within 0.03 Å of the higher symmetry of space group C2/m."]}, "run_times": {"this_property": ["The learned potential PET-OMat, first guess at the structure, which DFT may not use (24 atoms): 11 s on 4 vCPUs (AMD EPYC).", "The learned potential PET-OMat, screening and relaxations of candidate slabs, 3 runs: from 92 s (at most 96 atoms, 1 face) to 5.0 min (at most 96 atoms, 12 faces) on 16 vCPUs (Intel Xeon), summing to 8.8 min.", "r²SCAN+rVV10 relaxation in a fixed cell, 4 runs (spin-polarised, cell with vacuum): from 29 s (24 atoms, 9 k-points, 5 steps) to 96 s (120 atoms, 3 k-points, 4 steps) on 16 vCPUs (AMD EPYC), summing to 3.7 min.", "r²SCAN+rVV10 single point, 8 runs (spin-polarised): from 10 s (24 atoms, 4 k-points, cell with vacuum) to 3.5 min (120 atoms, 8 k-points, cell with vacuum) on 16 vCPUs (AMD EPYC), summing to 7.2 min.", "r²SCAN+rVV10 single point with band energies, 3 runs (spin-polarised): from 12 s (24 atoms, 18 k-points, bands at 1 k-point) to 7.9 min (120 atoms, 8 k-points, bands at 17 k-points, cell with vacuum) on 16 vCPUs (AMD EPYC), summing to 9.7 min.", "HSE06 single point with band energies (24 atoms, 18 k-points, bands at 4 k-points, spin-polarised): 2.2 min on 16 vCPUs (AMD EPYC).", "HSE06 single point (24 atoms, 4 k-points, spin-polarised, cell with vacuum): 4.3 min on 16 vCPUs (AMD EPYC).", "HSE06 single point (72 atoms, 2 k-points, spin-polarised, cell with vacuum): 21 min on 32 vCPUs (AMD EPYC).", "Together these used 21 vCPU-hours.", "These runs were for 2 cuts of its faces together."]}}